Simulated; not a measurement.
{"formula": "Nb5VPt2", "space_group": "P-4m2", "property": "magnetic ground state among collinear orders", "method": {"name": "r²SCAN", "program": "dft", "known_error": "On metals of V to Ni other than oxides and halides in our tests, it told rightly whether a magnet has a net moment or is an antiferromagnet in 82 of 96, made strong magnets' net moments 14% too large on average, and gave moments to 13 of 22 that have no magnetic order. Its competing phases and elements may have used any of our builds. Put on one zero, their energies agreed within 0.13 meV per atom in nine of ten, but about one magnetic run in fifty ended in another state."}, "notes": ["The moments are spins alone, and a site's is that within a sphere whose radius is about 0.4 of its atom's shortest bond.", "A label such as Nb1 counts that element's sites, in the structure's order.", "The values with spin–orbit coupling rest on a further run, with no atom moved and the spins started along c. All the others leave it out.", "Plain r²SCAN's moments in the antiferromagnetic metals that we tested were about right where the measured ones are large, but 1 to 2 μB too high where those are about 2 μB or less. Plain r²SCAN also gives moments, small or large, to many metals that have no magnetic order."], "caution": "Some of these results are doubtful; see the notes after them.", "structure": {"cell": {"a": 5.132, "c": 5.105}, "sites": [["Nb", "1a", 0, 0, 0], ["Nb", "4k", 0.2497, 0.5, 0.2538], ["V", "1d", 0, 0, 0.5], ["Pt", "2g", 0, 0.5, 0.7476]], "relaxed_in": "r²SCAN", "starting_structure": "a calculated one from the Open Quantum Materials Database"}, "values": {"magnetic_order": "antiferromagnetic", "kind_of_order_is_decided_in_this_method": false, "net_moment_μB_per_formula_unit": 0.0, "site_moments_μB": {"Nb1": [0.37, -0.37, 0.0], "Nb2": [0.03, -0.03], "V": [1.29, -1.29], "Pt": [0.04, -0.04]}, "with_spin_orbit": {"sizes_of_spin_moments_μB": {"Nb": {"from": 0.0, "to": 0.33}, "V": 1.26}}, "without_it_on_the_same_k_points": {"sizes_of_spin_moments_μB": {"Nb": {"from": 0.0, "to": 0.35}, "V": 1.28}}, "list_of_orders": [{"order": "parallel spins", "energy_meV_per_magnetic_atom": 0}, {"order": "the ground state's order (spins opposed in half of the V–V pairs at 5.10 Å and none at 5.13 Å)", "energy_meV_per_magnetic_atom": 4.1}, {"order": "spins opposed in all of the V–V pairs at 5.10 Å and none at 5.13 Å", "energy_meV_per_magnetic_atom": 31}, {"order": "spins opposed in none of the V–V pairs at 5.10 Å and half at 5.13 Å", "energy_meV_per_magnetic_atom": 42}]}, "ground_state": {"method": "r²SCAN", "program": "dft", "energy_above_hull_meV_per_atom": 15}, "notes_on_the_results": {"notes": ["By their coarse meshes of k-points, the list's energies can be several meV off.", "The magnetic order is undecided, since the lowest states are too close to rank with confidence. One of them has a net moment of 0.8 μB per formula unit, and the values are for another. Spins are opposed in half of the V–V pairs at 5.10 Å and in none at 5.13 Å. The spins form (001) layers 5.1 Å apart, two up and two down.", "This is the lowest state found from nine collinear starts. The list's distances and energies, per V, are from rougher runs with fewer k-points, on the structure relaxed from parallel spins. With the two compared states relaxed and with the full k-points, this state lies 1.8 meV per V below parallel spins. The list leaves out further states, from +44 up."]}}